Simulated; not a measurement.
{"fragment": "SiH2Cl", "formula": "SiH2Cl", "face": "NiSi(111)", "about": "Part of a network of reactions for the thermal atomic layer deposition of NiSi on itself. The slab was cut from the crystal at rev-vdW-DF2's lattice (a = 5.156, b = 3.364, c = 5.600 Å), and is 8.2 Å thick, with its lowest 57% of atoms held and Ni and Si outermost. In rev-vdW-DF2 it had the lowest surface energy, by only 1 to 3%, of 39 endings of 9 low-index faces that aren't polar, each in its smallest cell, at chemical potentials midway between those of the film's equilibria with its two neighbouring solids. In rev-vdW-DF2's tests of this slab with Cl, CO and an adatom, a finer k-mesh than the energies' moved an energy of adsorption by up to 0.01 eV (0.8%), a wider cell (where the site was the same) by 0.009 eV (0.7%), and more held layers by 0.03 eV (2.3%), where the percentages are of those energies' mean size.", "method": "Plane-wave PAW DFT. rev-vdW-DF2 made the structures and vibrations, from starts that learned potentials proposed, and r²SCAN+rVV10, optB88-vdW and RPBE are single points on those structures. optB88-vdW is close kin to rev-vdW-DF2, so their agreement shows little, and RPBE has no dispersion, so it binds large fragments too weakly. A star marks what is adsorbed. Each fragment is alone in its cell on a clean face, where a film that grows is crowded and rough. Energies are electronic, with no zero-point energy unless they say so. The slab is Ni42Si48, with its lowest 51 atoms held, in a cell of 1.16 nm² by 25 Å, with a dipole correction. Its k-mesh is 2×2 shifted for structures and 3×3 shifted for energies, which are extrapolated from a Gaussian smearing of 0.2 eV. Each energy had a search for lower electronic states. rev-vdW-DF2's also tested for a magnet, and the other methods have spin only where it found one. Free molecules and solids were relaxed in rev-vdW-DF2 too, in cells and meshes of their own, and each method has one cutoff for them and the slab. Atoms count as bonded within 1.22 times the sum of their covalent radii plus 0.1 Å, and hollows of different stacking aren't told apart. Wavenumbers are with the slab held still, so by the reduced mass the stretch of a bond to one of its atoms is too low, by up to about half where that atom is much the lighter.", "search": "The learned potential PET-MAD relaxed 40 starts, which were made by docking it at random sites. It then tried 16 changes to the lowest. Another learned potential relaxed 96 more starts. DFT relaxed 5 of the proposed structures.", "known_errors": ["Against 9 binding energies of H, O and small molecules on Ru, Rh and Ir, derived from measurements, the mean absolute error was 0.33 eV (29% of the mean size) in rev-vdW-DF2, 0.49 (43%) in r²SCAN+rVV10, 0.33 (29%) in optB88-vdW and 0.29 (25%) in RPBE. In rev-vdW-DF2, all of them were too strong. RPBE's error is mostly that of NH₃ and two alkanes, which it binds too weakly or not at all. In rev-vdW-DF2, 7 differences between them of over 0.2 eV (0.61 on average) were 25% off, and 100% had the right sign. So rev-vdW-DF2 missed our pass mark (0.2 eV and 25%, with differences under 50% off and 85% right in sign). Trends between faces are barely tested. No measured case had a halogen, a precursor or a large ligand, or was on Mo or a compound.", "A random 75 early fragments were searched again, about three times as hard and from another seed. In rev-vdW-DF2 that found a state over 0.1 eV lower (3% of a mean formation energy) in 6 of them, by at most 0.8 eV. The larger ones among them had had about 50 to 65 starts on PET-MAD, where later ones have 112."], "first_starts_that_became_something_else_on_PET-MAD": {"SiH2* + Cl*": 3, "SiCl* + 2 H*": 1}, "formation_energy_eV": {"reaction": "SiH4(g) + HCl(g) → SiH2Cl* + 1.5 H2(g)", "rev-vdW-DF2": -1.77, "r²SCAN+rVV10": -1.88, "optB88-vdW": -1.83, "RPBE": -1.18, "range": "0.70 eV, 42% of their mean size (0.11 eV without RPBE)", "signs": "agree"}, "in_rev-vdW-DF2": {"bonded": "Si to 1 Si", "bonds_to_the_slab_Å": {"Si1–Si(s)": [2.35]}, "own_bonds_Å": {"Si1–H2": 1.49, "Si1–H3": 1.49, "Si1–Cl4": 2.09}, "bader_charge_e": -0.06, "bader_charges_e": {"Si1": 1.96, "H2": -0.64, "H3": -0.63, "Cl4": -0.75}, "work_function_eV": {"clean": 4.92, "with_it": 5.0}, "largest_move_of_a_slab_atom_Å": 0.08, "wavenumbers_cm-1": "28 43 79 112 287 428 485 653 754 887 2137 2158", "poses_and_their_eV_above_it_on_the_structures_mesh": [["Si to 1 Si", 0.0], ["Si to 1 Si", 0.05], ["Si to 1 Ni and 1 Si; H to 1 Ni", 0.15]], "structure_Å": "Si1 0.00 0.00 2.32; H2 -1.06 -0.98 2.69; H3 1.21 -0.21 3.16; Cl4 -0.75 1.90 2.78; Si(s) 0.55 -0.08 0.03"}, "run_times": ["a search for a fragment's poses with the learned potential PET-MAD (94 atoms): 225 s on 16 vCPUs (AMD EPYC).", "relaxations with a learned potential, and not DFT (94 atoms): 11 s on one shared H100.", "rev-vdW-DF2 relaxation of a slab, 6 runs (90 to 94 atoms): 40 to 129 s each on 16 vCPUs (AMD EPYC).", "rev-vdW-DF2 single point on a slab, with a search for lower electronic states, 3 runs (90 to 94 atoms): 27 to 349 s each on 16 vCPUs (AMD EPYC).", "r²SCAN+rVV10 single point on a slab, with a search for lower electronic states, 2 runs (90 to 94 atoms): 126 to 188 s each on 16 vCPUs (AMD EPYC).", "optB88-vdW single point on a slab, with a search for lower electronic states, 2 runs (90 to 94 atoms): 44 to 58 s each on 16 vCPUs (AMD EPYC).", "RPBE single point on a slab, with a search for lower electronic states, 2 runs (90 to 94 atoms): 29 to 60 s each on 16 vCPUs (AMD EPYC).", "rev-vdW-DF2 force constants of an adsorbate by finite differences in the DFT code (94 atoms): 403 s on 16 vCPUs (AMD EPYC)."]}